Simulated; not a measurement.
{"series": "XPS shifts: oxygen vacancies in amorphous Ga–Zn oxides", "what_changes": "Zn's share of the cations, and the rate of cooling where the members' names differ in it", "about": "These values are gathered from the members' own records, and the series may have further members that aren't given here. A pair of members is compared in the methods that have both. The methods disagree on it if two put it in opposite orders, each by more than any stated margin, and it's otherwise too close to tell if one is within that margin. Signs are counted likewise. A percentage is null where the mean size is within the margin. Agreement between methods doesn't show that they're right.", "quantities": [{"quantity": "the mean over a film of the Ga 2p shift of a metal with a share of the trapped electrons at charge 0, with the hole, in eV", "methods_and_checks": ["Plane-wave PAW DFT in VASP 6.6.1, with the potentials In_d, Ga_d_GW, Zn, O and H, at 450 eV, in a periodic amorphous cell of about 72 metal atoms, made self-consistent at the one k-point (¼, ¼, ¼). Each run begins with a rough one in PBEsol, which in a charged cell gives a BRMIX warning, as it starts from neutral atoms. Every run is a single point at a structure that r²SCAN relaxed in our DFT code, in a cell that a learned potential had quenched. A defect's structure is a minimum from a search about one site. It needn't be the lowest there, nor its charge the stable one. The cell has one defect for about 100 O, and a uniform background cancels any charge. Its O are matched to the perfect film's by the least movement, which also names any vacant site, and a distance from the defect is from the nearest of that site and its H. r²SCAN and LAK are meta-GGAs, and HSE06 is a screened hybrid. A shift is a core electron's binding energy, as XPS sees it, less its element's mean in the perfect cell. An initial-state shift has no hole, and is that of the depth of r²SCAN's 1s level, for the metals too. A shift with the hole comes from the cost in total energy of taking an electron from one atom's O 1s, In 3d, Ga 2p or Zn 2p shell and out of the cell, while the valence electrons relax, without spin, and the atoms and the other core electrons are held. That cost less the 1s level's depth is set against its mean over eight O, or two atoms of that metal, drawn at random from the perfect cell, and the difference is added to the initial-state shift. A defect's cell is aligned with the perfect one on the levels of the half of the atoms that lie furthest from the defect. The atoms described are any hydroxyl's O, the nearest metal to any H on metal and, where electrons are trapped, the nearby metal or pair of metals whose spheres gain most s electrons in r²SCAN. Beside an H, those must also match the metals that hold the electrons in our DFT code. If that leaves no O or no metal, the most changed one is added, which is that within 4 Å whose 1s level the defect moves most, up or down. In, Ga and Zn count as bonded to O within 2.65, 2.35 and 2.5 Å, and to H within 2.45, 2.2 and 2.25, and H to O within 1.3. An initial-state shift can have the wrong sign beside a defect: in our first 450 or so defects, r²SCAN's hole added 0.4 to 1.0 eV at a hydroxyl, and took 0.3 to 1.0 eV from a metal with trapped electrons, 0.2 ± 0.1 from a hydride's metal and 0.1 ± 0.2 from an O beside a vacancy. Beside a charged defect that was alone, with no free carriers, the shifts would be roughly 0.2 eV higher for each positive charge and lower for each negative one, which can be 100% of them, and that isn't added. The few drawn atoms leave the zero of the shifts with a hole unsure by about 0.04 eV, or 8% of a shift of 0.5 eV. In five defects' cells, a cutoff of 600 eV or four k-points moved r²SCAN's shifts by at most 0.01 eV, or 2% of their mean size. Between gases, such shifts were within about 5% of those of PySCF with all electrons, though each metal had only two or three gases. No larger cell was tried, and no second code has repeated a film. Against hydroxyls' measured O 1s shifts in eight crystalline hydroxides and oxyhydroxides, r²SCAN's were 14% (0.16 eV) off on average, mostly too small, which passes our bar of 25%. LAK's and HSE06's were 12% off. In amorphous InGaZnO₄, ZnGa₂O₄ and ZnAl₂O₄, seven separations of O 1s from a metal's line, less the same in that metal's own oxide, were 92% (0.23 eV) off in r²SCAN, which misses that bar, though the sources themselves scatter by 0.1 to 0.3 eV. The shifts of metal–metal bonds in GaSe and InSe had the right sign and were 33% too small, but are too few for a test. No shift at a vacancy or a hydride was checked. Sites with no such form, which can be most of them, give no value. Two sites that lead to one form count once, and a quantity is over those that have it in all its methods. The methods share their atoms, so they can agree on a difference that is only the sample's scatter."], "members": [{"member": "In:Ga:Zn = 0:1:0, cooled at 10 K/ps", "note": "Over 60 values, with a standard error of about 0.04. In 12, the form leaves a lasting rearrangement of the film. In 2, the form lies over another that a wider search found at its site.", "r²SCAN": -0.35, "LAK": -0.37, "HSE06": -0.39}, {"member": "In:Ga:Zn = 0:5:1, cooled at 10 K/ps", "note": "Over 58 values, with a standard error of about 0.03. In 10, the form leaves a lasting rearrangement of the film.", "r²SCAN": -0.4, "LAK": -0.42, "HSE06": -0.43}, {"member": "In:Ga:Zn = 0:2:1, cooled at 10 K/ps", "note": "Over 52 values, with a standard error of about 0.04. In 14, the form leaves a lasting rearrangement of the film.", "r²SCAN": -0.43, "LAK": -0.42, "HSE06": -0.46}, {"member": "In:Ga:Zn = 0:1:1, cooled at 10 K/ps", "note": "Over 38 values, with a standard error of about 0.04. In 5, the form leaves a lasting rearrangement of the film.", "r²SCAN": -0.31, "LAK": -0.31, "HSE06": -0.34}, {"member": "In:Ga:Zn = 0:1:2, cooled at 30 K/ps", "note": "Over 27 values, with a standard error of about 0.06. In 8, the form leaves a lasting rearrangement of the film.", "r²SCAN": -0.36, "LAK": -0.36, "HSE06": -0.39}, {"member": "In:Ga:Zn = 0:1:5, cooled at 30 K/ps", "note": "Over 17 values, with a standard error of about 0.07.", "r²SCAN": -0.32, "LAK": -0.33, "HSE06": -0.36}], "agreement": {"margin": 0.1, "all methods": {"on_each_member's_sign": {"agree": 6, "disagree": 0}, "on_each_pair's_order": {"agree": 1, "disagree": 0, "too_close_to_tell": 14}}, "LAK against r²SCAN": {"on_each_member's_sign": {"agree": 6, "disagree": 0}, "on_each_pair's_order": {"agree": 1, "disagree": 0, "too_close_to_tell": 14}, "mean_difference": -0.00667, "mean_absolute_difference_as_percent_of_the_mean_size": 2.8, "mean_absolute_difference_in_changes_between_members_as_percent_of_their_mean_size": null}, "HSE06 against r²SCAN": {"on_each_member's_sign": {"agree": 6, "disagree": 0}, "on_each_pair's_order": {"agree": 1, "disagree": 0, "too_close_to_tell": 14}, "mean_difference": -0.0333, "mean_absolute_difference_as_percent_of_the_mean_size": 9.2, "mean_absolute_difference_in_changes_between_members_as_percent_of_their_mean_size": null}}}, {"quantity": "the mean over a film of the Ga 2p shift of the most changed metal within 4 Å at charge +2, with the hole, in eV", "methods_and_checks": ["Plane-wave PAW DFT in VASP 6.6.1, with the potentials In_d, Ga_d_GW, Zn, O and H, at 450 eV, in a periodic amorphous cell of about 72 metal atoms, made self-consistent at the one k-point (¼, ¼, ¼). Each run begins with a rough one in PBEsol, which in a charged cell gives a BRMIX warning, as it starts from neutral atoms. Every run is a single point at a structure that r²SCAN relaxed in our DFT code, in a cell that a learned potential had quenched. A defect's structure is a minimum from a search about one site. It needn't be the lowest there, nor its charge the stable one. The cell has one defect for about 100 O, and a uniform background cancels any charge. Its O are matched to the perfect film's by the least movement, which also names any vacant site, and a distance from the defect is from the nearest of that site and its H. r²SCAN and LAK are meta-GGAs, and HSE06 is a screened hybrid. A shift is a core electron's binding energy, as XPS sees it, less its element's mean in the perfect cell. An initial-state shift has no hole, and is that of the depth of r²SCAN's 1s level, for the metals too. A shift with the hole comes from the cost in total energy of taking an electron from one atom's O 1s, In 3d, Ga 2p or Zn 2p shell and out of the cell, while the valence electrons relax, without spin, and the atoms and the other core electrons are held. That cost less the 1s level's depth is set against its mean over eight O, or two atoms of that metal, drawn at random from the perfect cell, and the difference is added to the initial-state shift. A defect's cell is aligned with the perfect one on the levels of the half of the atoms that lie furthest from the defect. The atoms described are any hydroxyl's O, the nearest metal to any H on metal and, where electrons are trapped, the nearby metal or pair of metals whose spheres gain most s electrons in r²SCAN. Beside an H, those must also match the metals that hold the electrons in our DFT code. If that leaves no O or no metal, the most changed one is added, which is that within 4 Å whose 1s level the defect moves most, up or down. In, Ga and Zn count as bonded to O within 2.65, 2.35 and 2.5 Å, and to H within 2.45, 2.2 and 2.25, and H to O within 1.3. An initial-state shift can have the wrong sign beside a defect: in our first 450 or so defects, r²SCAN's hole added 0.4 to 1.0 eV at a hydroxyl, and took 0.3 to 1.0 eV from a metal with trapped electrons, 0.2 ± 0.1 from a hydride's metal and 0.1 ± 0.2 from an O beside a vacancy. Beside a charged defect that was alone, with no free carriers, the shifts would be roughly 0.2 eV higher for each positive charge and lower for each negative one, which can be 100% of them, and that isn't added. The few drawn atoms leave the zero of the shifts with a hole unsure by about 0.04 eV, or 8% of a shift of 0.5 eV. In five defects' cells, a cutoff of 600 eV or four k-points moved r²SCAN's shifts by at most 0.01 eV, or 2% of their mean size. Between gases, such shifts were within about 5% of those of PySCF with all electrons, though each metal had only two or three gases. No larger cell was tried, and no second code has repeated a film. Against hydroxyls' measured O 1s shifts in eight crystalline hydroxides and oxyhydroxides, r²SCAN's were 14% (0.16 eV) off on average, mostly too small, which passes our bar of 25%. LAK's and HSE06's were 12% off. In amorphous InGaZnO₄, ZnGa₂O₄ and ZnAl₂O₄, seven separations of O 1s from a metal's line, less the same in that metal's own oxide, were 92% (0.23 eV) off in r²SCAN, which misses that bar, though the sources themselves scatter by 0.1 to 0.3 eV. The shifts of metal–metal bonds in GaSe and InSe had the right sign and were 33% too small, but are too few for a test. No shift at a vacancy or a hydride was checked. Sites with no such form, which can be most of them, give no value. Two sites that lead to one form count once, and a quantity is over those that have it in all its methods. The methods share their atoms, so they can agree on a difference that is only the sample's scatter."], "members": [{"member": "In:Ga:Zn = 0:1:0, cooled at 10 K/ps", "note": "Over 39 values, with a standard error of about 0.06. In 10, the form lies over another that a wider search found at its site. In 15, the form leaves a lasting rearrangement of the film. In 2, the form relaxes to another structure in HSE06.", "r²SCAN": 0.45, "LAK": 0.45, "HSE06": 0.48}, {"member": "In:Ga:Zn = 0:5:1, cooled at 10 K/ps", "note": "Over 28 values, with a standard error of about 0.06. In 12, the form leaves a lasting rearrangement of the film. In 9, the form lies over another that a wider search found at its site.", "r²SCAN": 0.49, "LAK": 0.48, "HSE06": 0.53}, {"member": "In:Ga:Zn = 0:2:1, cooled at 10 K/ps", "note": "Over 22 values, with a standard error of about 0.07. In 10, the form leaves a lasting rearrangement of the film. In 2, the form lies over another that a wider search found at its site.", "r²SCAN": 0.56, "LAK": 0.58, "HSE06": 0.61}, {"member": "In:Ga:Zn = 0:1:1, cooled at 10 K/ps", "note": "Over 9 values, with a standard error of about 0.09. In 4, the form leaves a lasting rearrangement of the film. In 1, the form lies over another that a wider search found at its site.", "r²SCAN": 0.83, "LAK": 0.81, "HSE06": 0.91}, {"member": "In:Ga:Zn = 0:1:2, cooled at 30 K/ps", "note": "Over 6 values, with a standard error of about 0.20. In 3, the form leaves a lasting rearrangement of the film. In 3, the form lies over another that a wider search found at its site.", "r²SCAN": 0.4, "LAK": 0.39, "HSE06": 0.47}, {"member": "In:Ga:Zn = 0:1:5, cooled at 30 K/ps", "note": "Over 4 values, with a standard error of about 0.16. In 1, the form leaves a lasting rearrangement of the film.", "r²SCAN": 0.91, "LAK": 0.91, "HSE06": 1.04}], "agreement": {"margin": 0.28, "all methods": {"on_each_member's_sign": {"agree": 6, "disagree": 0}, "on_each_pair's_order": {"agree": 7, "disagree": 0, "too_close_to_tell": 8}}, "LAK against r²SCAN": {"on_each_member's_sign": {"agree": 6, "disagree": 0}, "on_each_pair's_order": {"agree": 7, "disagree": 0, "too_close_to_tell": 8}, "mean_difference": -0.00333, "mean_absolute_difference_as_percent_of_the_mean_size": 1.6, "mean_absolute_difference_in_changes_between_members_as_percent_of_their_mean_size": null}, "HSE06 against r²SCAN": {"on_each_member's_sign": {"agree": 6, "disagree": 0}, "on_each_pair's_order": {"agree": 7, "disagree": 0, "too_close_to_tell": 8}, "mean_difference": 0.0667, "mean_absolute_difference_as_percent_of_the_mean_size": 11.0, "mean_absolute_difference_in_changes_between_members_as_percent_of_their_mean_size": null}}}, {"quantity": "the mean over a film of the O 1s shift of the most changed O within 4 Å at charge +2, with the hole, in eV", "methods_and_checks": ["Plane-wave PAW DFT in VASP 6.6.1, with the potentials In_d, Ga_d_GW, Zn, O and H, at 450 eV, in a periodic amorphous cell of about 72 metal atoms, made self-consistent at the one k-point (¼, ¼, ¼). Each run begins with a rough one in PBEsol, which in a charged cell gives a BRMIX warning, as it starts from neutral atoms. Every run is a single point at a structure that r²SCAN relaxed in our DFT code, in a cell that a learned potential had quenched. A defect's structure is a minimum from a search about one site. It needn't be the lowest there, nor its charge the stable one. The cell has one defect for about 100 O, and a uniform background cancels any charge. Its O are matched to the perfect film's by the least movement, which also names any vacant site, and a distance from the defect is from the nearest of that site and its H. r²SCAN and LAK are meta-GGAs, and HSE06 is a screened hybrid. A shift is a core electron's binding energy, as XPS sees it, less its element's mean in the perfect cell. An initial-state shift has no hole, and is that of the depth of r²SCAN's 1s level, for the metals too. A shift with the hole comes from the cost in total energy of taking an electron from one atom's O 1s, In 3d, Ga 2p or Zn 2p shell and out of the cell, while the valence electrons relax, without spin, and the atoms and the other core electrons are held. That cost less the 1s level's depth is set against its mean over eight O, or two atoms of that metal, drawn at random from the perfect cell, and the difference is added to the initial-state shift. A defect's cell is aligned with the perfect one on the levels of the half of the atoms that lie furthest from the defect. The atoms described are any hydroxyl's O, the nearest metal to any H on metal and, where electrons are trapped, the nearby metal or pair of metals whose spheres gain most s electrons in r²SCAN. Beside an H, those must also match the metals that hold the electrons in our DFT code. If that leaves no O or no metal, the most changed one is added, which is that within 4 Å whose 1s level the defect moves most, up or down. In, Ga and Zn count as bonded to O within 2.65, 2.35 and 2.5 Å, and to H within 2.45, 2.2 and 2.25, and H to O within 1.3. An initial-state shift can have the wrong sign beside a defect: in our first 450 or so defects, r²SCAN's hole added 0.4 to 1.0 eV at a hydroxyl, and took 0.3 to 1.0 eV from a metal with trapped electrons, 0.2 ± 0.1 from a hydride's metal and 0.1 ± 0.2 from an O beside a vacancy. Beside a charged defect that was alone, with no free carriers, the shifts would be roughly 0.2 eV higher for each positive charge and lower for each negative one, which can be 100% of them, and that isn't added. The few drawn atoms leave the zero of the shifts with a hole unsure by about 0.04 eV, or 8% of a shift of 0.5 eV. In five defects' cells, a cutoff of 600 eV or four k-points moved r²SCAN's shifts by at most 0.01 eV, or 2% of their mean size. Between gases, such shifts were within about 5% of those of PySCF with all electrons, though each metal had only two or three gases. No larger cell was tried, and no second code has repeated a film. Against hydroxyls' measured O 1s shifts in eight crystalline hydroxides and oxyhydroxides, r²SCAN's were 14% (0.16 eV) off on average, mostly too small, which passes our bar of 25%. LAK's and HSE06's were 12% off. In amorphous InGaZnO₄, ZnGa₂O₄ and ZnAl₂O₄, seven separations of O 1s from a metal's line, less the same in that metal's own oxide, were 92% (0.23 eV) off in r²SCAN, which misses that bar, though the sources themselves scatter by 0.1 to 0.3 eV. The shifts of metal–metal bonds in GaSe and InSe had the right sign and were 33% too small, but are too few for a test. No shift at a vacancy or a hydride was checked. Sites with no such form, which can be most of them, give no value. Two sites that lead to one form count once, and a quantity is over those that have it in all its methods. The methods share their atoms, so they can agree on a difference that is only the sample's scatter."], "members": [{"member": "In:Ga:Zn = 0:1:0, cooled at 10 K/ps", "note": "Over 39 values, with a standard error of about 0.08. In 10, the form lies over another that a wider search found at its site. In 15, the form leaves a lasting rearrangement of the film. In 2, the form relaxes to another structure in HSE06.", "r²SCAN": 0.34, "LAK": 0.35, "HSE06": 0.35}, {"member": "In:Ga:Zn = 0:5:1, cooled at 10 K/ps", "note": "Over 35 values, with a standard error of about 0.08. In 16, the form leaves a lasting rearrangement of the film. In 9, the form lies over another that a wider search found at its site.", "r²SCAN": 0.5, "LAK": 0.51, "HSE06": 0.52}, {"member": "In:Ga:Zn = 0:2:1, cooled at 10 K/ps", "note": "Over 34 values, with a standard error of about 0.09. In 15, the form leaves a lasting rearrangement of the film. In 3, the form lies over another that a wider search found at its site.", "r²SCAN": 0.41, "LAK": 0.42, "HSE06": 0.43}, {"member": "In:Ga:Zn = 0:1:1, cooled at 10 K/ps", "note": "Over 36 values, with a standard error of about 0.10. In 19, the form leaves a lasting rearrangement of the film. In 8, the form lies over another that a wider search found at its site.", "r²SCAN": 0.43, "LAK": 0.44, "HSE06": 0.46}, {"member": "In:Ga:Zn = 0:1:2, cooled at 30 K/ps", "note": "Over 31 values, with a standard error of about 0.10. In 6, the form lies over another that a wider search found at its site. In 18, the form leaves a lasting rearrangement of the film.", "r²SCAN": 0.33, "LAK": 0.34, "HSE06": 0.35}, {"member": "In:Ga:Zn = 0:1:5, cooled at 30 K/ps", "note": "Over 29 values, with a standard error of about 0.09. In 12, the form leaves a lasting rearrangement of the film. In 4, the form lies over another that a wider search found at its site.", "r²SCAN": 0.4, "LAK": 0.41, "HSE06": 0.43}], "agreement": {"margin": 0.14, "all methods": {"on_each_member's_sign": {"agree": 6, "disagree": 0}, "on_each_pair's_order": {"agree": 2, "disagree": 0, "too_close_to_tell": 13}}, "LAK against r²SCAN": {"on_each_member's_sign": {"agree": 6, "disagree": 0}, "on_each_pair's_order": {"agree": 2, "disagree": 0, "too_close_to_tell": 13}, "mean_difference": 0.01, "mean_absolute_difference_as_percent_of_the_mean_size": 2.5, "mean_absolute_difference_in_changes_between_members_as_percent_of_their_mean_size": null}, "HSE06 against r²SCAN": {"on_each_member's_sign": {"agree": 6, "disagree": 0}, "on_each_pair's_order": {"agree": 2, "disagree": 0, "too_close_to_tell": 13}, "mean_difference": 0.0217, "mean_absolute_difference_as_percent_of_the_mean_size": 5.4, "mean_absolute_difference_in_changes_between_members_as_percent_of_their_mean_size": null}}}, {"quantity": "the mean over a film of the O 1s shift of the most changed O within 4 Å at charge 0, with the hole, in eV", "methods_and_checks": ["Plane-wave PAW DFT in VASP 6.6.1, with the potentials In_d, Ga_d_GW, Zn, O and H, at 450 eV, in a periodic amorphous cell of about 72 metal atoms, made self-consistent at the one k-point (¼, ¼, ¼). Each run begins with a rough one in PBEsol, which in a charged cell gives a BRMIX warning, as it starts from neutral atoms. Every run is a single point at a structure that r²SCAN relaxed in our DFT code, in a cell that a learned potential had quenched. A defect's structure is a minimum from a search about one site. It needn't be the lowest there, nor its charge the stable one. The cell has one defect for about 100 O, and a uniform background cancels any charge. Its O are matched to the perfect film's by the least movement, which also names any vacant site, and a distance from the defect is from the nearest of that site and its H. r²SCAN and LAK are meta-GGAs, and HSE06 is a screened hybrid. A shift is a core electron's binding energy, as XPS sees it, less its element's mean in the perfect cell. An initial-state shift has no hole, and is that of the depth of r²SCAN's 1s level, for the metals too. A shift with the hole comes from the cost in total energy of taking an electron from one atom's O 1s, In 3d, Ga 2p or Zn 2p shell and out of the cell, while the valence electrons relax, without spin, and the atoms and the other core electrons are held. That cost less the 1s level's depth is set against its mean over eight O, or two atoms of that metal, drawn at random from the perfect cell, and the difference is added to the initial-state shift. A defect's cell is aligned with the perfect one on the levels of the half of the atoms that lie furthest from the defect. The atoms described are any hydroxyl's O, the nearest metal to any H on metal and, where electrons are trapped, the nearby metal or pair of metals whose spheres gain most s electrons in r²SCAN. Beside an H, those must also match the metals that hold the electrons in our DFT code. If that leaves no O or no metal, the most changed one is added, which is that within 4 Å whose 1s level the defect moves most, up or down. In, Ga and Zn count as bonded to O within 2.65, 2.35 and 2.5 Å, and to H within 2.45, 2.2 and 2.25, and H to O within 1.3. An initial-state shift can have the wrong sign beside a defect: in our first 450 or so defects, r²SCAN's hole added 0.4 to 1.0 eV at a hydroxyl, and took 0.3 to 1.0 eV from a metal with trapped electrons, 0.2 ± 0.1 from a hydride's metal and 0.1 ± 0.2 from an O beside a vacancy. Beside a charged defect that was alone, with no free carriers, the shifts would be roughly 0.2 eV higher for each positive charge and lower for each negative one, which can be 100% of them, and that isn't added. The few drawn atoms leave the zero of the shifts with a hole unsure by about 0.04 eV, or 8% of a shift of 0.5 eV. In five defects' cells, a cutoff of 600 eV or four k-points moved r²SCAN's shifts by at most 0.01 eV, or 2% of their mean size. Between gases, such shifts were within about 5% of those of PySCF with all electrons, though each metal had only two or three gases. No larger cell was tried, and no second code has repeated a film. Against hydroxyls' measured O 1s shifts in eight crystalline hydroxides and oxyhydroxides, r²SCAN's were 14% (0.16 eV) off on average, mostly too small, which passes our bar of 25%. LAK's and HSE06's were 12% off. In amorphous InGaZnO₄, ZnGa₂O₄ and ZnAl₂O₄, seven separations of O 1s from a metal's line, less the same in that metal's own oxide, were 92% (0.23 eV) off in r²SCAN, which misses that bar, though the sources themselves scatter by 0.1 to 0.3 eV. The shifts of metal–metal bonds in GaSe and InSe had the right sign and were 33% too small, but are too few for a test. No shift at a vacancy or a hydride was checked. Sites with no such form, which can be most of them, give no value. Two sites that lead to one form count once, and a quantity is over those that have it in all its methods. The methods share their atoms, so they can agree on a difference that is only the sample's scatter."], "members": [{"member": "In:Ga:Zn = 0:1:0, cooled at 10 K/ps", "note": "Over 33 values, with a standard error of about 0.09. In 6, the form leaves a lasting rearrangement of the film. In 1, the form lies over another that a wider search found at its site.", "r²SCAN": 0.05, "LAK": 0.04, "HSE06": 0.04}, {"member": "In:Ga:Zn = 0:5:1, cooled at 10 K/ps", "note": "Over 32 values, with a standard error of about 0.09. In 5, the form leaves a lasting rearrangement of the film.", "r²SCAN": -0.38, "LAK": -0.4, "HSE06": -0.4}, {"member": "In:Ga:Zn = 0:2:1, cooled at 10 K/ps", "note": "Over 32 values, with a standard error of about 0.10. In 8, the form leaves a lasting rearrangement of the film.", "r²SCAN": -0.15, "LAK": -0.15, "HSE06": -0.16}, {"member": "In:Ga:Zn = 0:1:1, cooled at 10 K/ps", "note": "Over 32 values, with a standard error of about 0.08. In 3, the form leaves a lasting rearrangement of the film.", "r²SCAN": -0.1, "LAK": -0.1, "HSE06": -0.1}, {"member": "In:Ga:Zn = 0:1:2, cooled at 30 K/ps", "note": "Over 28 values, with a standard error of about 0.11. In 7, the form leaves a lasting rearrangement of the film.", "r²SCAN": -0.22, "LAK": -0.23, "HSE06": -0.24}, {"member": "In:Ga:Zn = 0:1:5, cooled at 30 K/ps", "note": "Over 28 values, with a standard error of about 0.07. In 2, the form leaves a lasting rearrangement of the film.", "r²SCAN": -0.16, "LAK": -0.17, "HSE06": -0.19}], "agreement": {"margin": 0.15, "all methods": {"on_each_member's_sign": {"agree": 3, "disagree": 0, "too_close_to_tell": 3}, "on_each_pair's_order": {"agree": 8, "disagree": 0, "too_close_to_tell": 7}}, "LAK against r²SCAN": {"on_each_member's_sign": {"agree": 3, "disagree": 0, "too_close_to_tell": 3}, "on_each_pair's_order": {"agree": 8, "disagree": 0, "too_close_to_tell": 7}, "mean_difference": -0.00833, "mean_absolute_difference_as_percent_of_the_mean_size": 4.7, "mean_absolute_difference_in_changes_between_members_as_percent_of_their_mean_size": 5.2}, "HSE06 against r²SCAN": {"on_each_member's_sign": {"agree": 3, "disagree": 0, "too_close_to_tell": 3}, "on_each_pair's_order": {"agree": 8, "disagree": 0, "too_close_to_tell": 7}, "mean_difference": -0.015, "mean_absolute_difference_as_percent_of_the_mean_size": 8.5, "mean_absolute_difference_in_changes_between_members_as_percent_of_their_mean_size": 7.5}}}, {"quantity": "the mean over a film of the change from the perfect film in the mean initial-state shift of the O within 4 Å of the defect at charge +2, in eV", "methods_and_checks": ["Plane-wave PAW DFT in VASP 6.6.1, with the potentials In_d, Ga_d_GW, Zn, O and H, at 450 eV, in a periodic amorphous cell of about 72 metal atoms, made self-consistent at the one k-point (¼, ¼, ¼). Each run begins with a rough one in PBEsol, which in a charged cell gives a BRMIX warning, as it starts from neutral atoms. Every run is a single point at a structure that r²SCAN relaxed in our DFT code, in a cell that a learned potential had quenched. A defect's structure is a minimum from a search about one site. It needn't be the lowest there, nor its charge the stable one. The cell has one defect for about 100 O, and a uniform background cancels any charge. Its O are matched to the perfect film's by the least movement, which also names any vacant site, and a distance from the defect is from the nearest of that site and its H. r²SCAN and LAK are meta-GGAs, and HSE06 is a screened hybrid. A shift is a core electron's binding energy, as XPS sees it, less its element's mean in the perfect cell. An initial-state shift has no hole, and is that of the depth of r²SCAN's 1s level, for the metals too. A shift with the hole comes from the cost in total energy of taking an electron from one atom's O 1s, In 3d, Ga 2p or Zn 2p shell and out of the cell, while the valence electrons relax, without spin, and the atoms and the other core electrons are held. That cost less the 1s level's depth is set against its mean over eight O, or two atoms of that metal, drawn at random from the perfect cell, and the difference is added to the initial-state shift. A defect's cell is aligned with the perfect one on the levels of the half of the atoms that lie furthest from the defect. The atoms described are any hydroxyl's O, the nearest metal to any H on metal and, where electrons are trapped, the nearby metal or pair of metals whose spheres gain most s electrons in r²SCAN. Beside an H, those must also match the metals that hold the electrons in our DFT code. If that leaves no O or no metal, the most changed one is added, which is that within 4 Å whose 1s level the defect moves most, up or down. In, Ga and Zn count as bonded to O within 2.65, 2.35 and 2.5 Å, and to H within 2.45, 2.2 and 2.25, and H to O within 1.3. An initial-state shift can have the wrong sign beside a defect: in our first 450 or so defects, r²SCAN's hole added 0.4 to 1.0 eV at a hydroxyl, and took 0.3 to 1.0 eV from a metal with trapped electrons, 0.2 ± 0.1 from a hydride's metal and 0.1 ± 0.2 from an O beside a vacancy. Beside a charged defect that was alone, with no free carriers, the shifts would be roughly 0.2 eV higher for each positive charge and lower for each negative one, which can be 100% of them, and that isn't added. The few drawn atoms leave the zero of the shifts with a hole unsure by about 0.04 eV, or 8% of a shift of 0.5 eV. In five defects' cells, a cutoff of 600 eV or four k-points moved r²SCAN's shifts by at most 0.01 eV, or 2% of their mean size. Between gases, such shifts were within about 5% of those of PySCF with all electrons, though each metal had only two or three gases. No larger cell was tried, and no second code has repeated a film. Against hydroxyls' measured O 1s shifts in eight crystalline hydroxides and oxyhydroxides, r²SCAN's were 14% (0.16 eV) off on average, mostly too small, which passes our bar of 25%. LAK's and HSE06's were 12% off. In amorphous InGaZnO₄, ZnGa₂O₄ and ZnAl₂O₄, seven separations of O 1s from a metal's line, less the same in that metal's own oxide, were 92% (0.23 eV) off in r²SCAN, which misses that bar, though the sources themselves scatter by 0.1 to 0.3 eV. The shifts of metal–metal bonds in GaSe and InSe had the right sign and were 33% too small, but are too few for a test. No shift at a vacancy or a hydride was checked. Sites with no such form, which can be most of them, give no value. Two sites that lead to one form count once, and a quantity is over those that have it in all its methods. The methods share their atoms, so they can agree on a difference that is only the sample's scatter."], "members": [{"member": "In:Ga:Zn = 0:1:0, cooled at 10 K/ps", "note": "Over 39 values, with a standard error of about 0.03. In 10, the form lies over another that a wider search found at its site. In 15, the form leaves a lasting rearrangement of the film. In 2, the form relaxes to another structure in HSE06.", "r²SCAN": 0.25}, {"member": "In:Ga:Zn = 0:5:1, cooled at 10 K/ps", "note": "Over 35 values, with a standard error of about 0.03. In 16, the form leaves a lasting rearrangement of the film. In 9, the form lies over another that a wider search found at its site.", "r²SCAN": 0.19}, {"member": "In:Ga:Zn = 0:2:1, cooled at 10 K/ps", "note": "Over 34 values, with a standard error of about 0.02. In 15, the form leaves a lasting rearrangement of the film. In 3, the form lies over another that a wider search found at its site.", "r²SCAN": 0.18}, {"member": "In:Ga:Zn = 0:1:1, cooled at 10 K/ps", "note": "Over 36 values, with a standard error of about 0.02. In 19, the form leaves a lasting rearrangement of the film. In 8, the form lies over another that a wider search found at its site.", "r²SCAN": 0.2}, {"member": "In:Ga:Zn = 0:1:2, cooled at 30 K/ps", "note": "Over 31 values, with a standard error of about 0.03. In 6, the form lies over another that a wider search found at its site. In 18, the form leaves a lasting rearrangement of the film.", "r²SCAN": 0.15}, {"member": "In:Ga:Zn = 0:1:5, cooled at 30 K/ps", "note": "Over 29 values, with a standard error of about 0.02. In 12, the form leaves a lasting rearrangement of the film. In 4, the form lies over another that a wider search found at its site.", "r²SCAN": 0.21}]}, {"quantity": "the mean over a film of the change from the perfect film in the mean initial-state shift of the O within 4 Å of the defect at charge 0, in eV", "methods_and_checks": ["Plane-wave PAW DFT in VASP 6.6.1, with the potentials In_d, Ga_d_GW, Zn, O and H, at 450 eV, in a periodic amorphous cell of about 72 metal atoms, made self-consistent at the one k-point (¼, ¼, ¼). Each run begins with a rough one in PBEsol, which in a charged cell gives a BRMIX warning, as it starts from neutral atoms. Every run is a single point at a structure that r²SCAN relaxed in our DFT code, in a cell that a learned potential had quenched. A defect's structure is a minimum from a search about one site. It needn't be the lowest there, nor its charge the stable one. The cell has one defect for about 100 O, and a uniform background cancels any charge. Its O are matched to the perfect film's by the least movement, which also names any vacant site, and a distance from the defect is from the nearest of that site and its H. r²SCAN and LAK are meta-GGAs, and HSE06 is a screened hybrid. A shift is a core electron's binding energy, as XPS sees it, less its element's mean in the perfect cell. An initial-state shift has no hole, and is that of the depth of r²SCAN's 1s level, for the metals too. A shift with the hole comes from the cost in total energy of taking an electron from one atom's O 1s, In 3d, Ga 2p or Zn 2p shell and out of the cell, while the valence electrons relax, without spin, and the atoms and the other core electrons are held. That cost less the 1s level's depth is set against its mean over eight O, or two atoms of that metal, drawn at random from the perfect cell, and the difference is added to the initial-state shift. A defect's cell is aligned with the perfect one on the levels of the half of the atoms that lie furthest from the defect. The atoms described are any hydroxyl's O, the nearest metal to any H on metal and, where electrons are trapped, the nearby metal or pair of metals whose spheres gain most s electrons in r²SCAN. Beside an H, those must also match the metals that hold the electrons in our DFT code. If that leaves no O or no metal, the most changed one is added, which is that within 4 Å whose 1s level the defect moves most, up or down. In, Ga and Zn count as bonded to O within 2.65, 2.35 and 2.5 Å, and to H within 2.45, 2.2 and 2.25, and H to O within 1.3. An initial-state shift can have the wrong sign beside a defect: in our first 450 or so defects, r²SCAN's hole added 0.4 to 1.0 eV at a hydroxyl, and took 0.3 to 1.0 eV from a metal with trapped electrons, 0.2 ± 0.1 from a hydride's metal and 0.1 ± 0.2 from an O beside a vacancy. Beside a charged defect that was alone, with no free carriers, the shifts would be roughly 0.2 eV higher for each positive charge and lower for each negative one, which can be 100% of them, and that isn't added. The few drawn atoms leave the zero of the shifts with a hole unsure by about 0.04 eV, or 8% of a shift of 0.5 eV. In five defects' cells, a cutoff of 600 eV or four k-points moved r²SCAN's shifts by at most 0.01 eV, or 2% of their mean size. Between gases, such shifts were within about 5% of those of PySCF with all electrons, though each metal had only two or three gases. No larger cell was tried, and no second code has repeated a film. Against hydroxyls' measured O 1s shifts in eight crystalline hydroxides and oxyhydroxides, r²SCAN's were 14% (0.16 eV) off on average, mostly too small, which passes our bar of 25%. LAK's and HSE06's were 12% off. In amorphous InGaZnO₄, ZnGa₂O₄ and ZnAl₂O₄, seven separations of O 1s from a metal's line, less the same in that metal's own oxide, were 92% (0.23 eV) off in r²SCAN, which misses that bar, though the sources themselves scatter by 0.1 to 0.3 eV. The shifts of metal–metal bonds in GaSe and InSe had the right sign and were 33% too small, but are too few for a test. No shift at a vacancy or a hydride was checked. Sites with no such form, which can be most of them, give no value. Two sites that lead to one form count once, and a quantity is over those that have it in all its methods. The methods share their atoms, so they can agree on a difference that is only the sample's scatter."], "members": [{"member": "In:Ga:Zn = 0:1:0, cooled at 10 K/ps", "note": "Over 33 values, with a standard error of about 0.02. In 6, the form leaves a lasting rearrangement of the film. In 1, the form lies over another that a wider search found at its site.", "r²SCAN": 0.01}, {"member": "In:Ga:Zn = 0:5:1, cooled at 10 K/ps", "note": "Over 32 values, with a standard error of about 0.01. In 5, the form leaves a lasting rearrangement of the film.", "r²SCAN": -0.04}, {"member": "In:Ga:Zn = 0:2:1, cooled at 10 K/ps", "note": "Over 32 values, with a standard error of about 0.02. In 8, the form leaves a lasting rearrangement of the film.", "r²SCAN": -0.03}, {"member": "In:Ga:Zn = 0:1:1, cooled at 10 K/ps", "note": "Over 32 values, with a standard error of about 0.01. In 3, the form leaves a lasting rearrangement of the film.", "r²SCAN": -0.03}, {"member": "In:Ga:Zn = 0:1:2, cooled at 30 K/ps", "note": "Over 28 values, with a standard error of about 0.02. In 7, the form leaves a lasting rearrangement of the film.", "r²SCAN": -0.05}, {"member": "In:Ga:Zn = 0:1:5, cooled at 30 K/ps", "note": "Over 28 values, with a standard error of about 0.02. In 2, the form leaves a lasting rearrangement of the film.", "r²SCAN": -0.01}]}, {"quantity": "the mean over a film of the change from the perfect film in the number of the cell's O with an initial-state shift of over +0.8 eV at charge +2", "methods_and_checks": ["Plane-wave PAW DFT in VASP 6.6.1, with the potentials In_d, Ga_d_GW, Zn, O and H, at 450 eV, in a periodic amorphous cell of about 72 metal atoms, made self-consistent at the one k-point (¼, ¼, ¼). Each run begins with a rough one in PBEsol, which in a charged cell gives a BRMIX warning, as it starts from neutral atoms. Every run is a single point at a structure that r²SCAN relaxed in our DFT code, in a cell that a learned potential had quenched. A defect's structure is a minimum from a search about one site. It needn't be the lowest there, nor its charge the stable one. The cell has one defect for about 100 O, and a uniform background cancels any charge. Its O are matched to the perfect film's by the least movement, which also names any vacant site, and a distance from the defect is from the nearest of that site and its H. r²SCAN and LAK are meta-GGAs, and HSE06 is a screened hybrid. A shift is a core electron's binding energy, as XPS sees it, less its element's mean in the perfect cell. An initial-state shift has no hole, and is that of the depth of r²SCAN's 1s level, for the metals too. A shift with the hole comes from the cost in total energy of taking an electron from one atom's O 1s, In 3d, Ga 2p or Zn 2p shell and out of the cell, while the valence electrons relax, without spin, and the atoms and the other core electrons are held. That cost less the 1s level's depth is set against its mean over eight O, or two atoms of that metal, drawn at random from the perfect cell, and the difference is added to the initial-state shift. A defect's cell is aligned with the perfect one on the levels of the half of the atoms that lie furthest from the defect. The atoms described are any hydroxyl's O, the nearest metal to any H on metal and, where electrons are trapped, the nearby metal or pair of metals whose spheres gain most s electrons in r²SCAN. Beside an H, those must also match the metals that hold the electrons in our DFT code. If that leaves no O or no metal, the most changed one is added, which is that within 4 Å whose 1s level the defect moves most, up or down. In, Ga and Zn count as bonded to O within 2.65, 2.35 and 2.5 Å, and to H within 2.45, 2.2 and 2.25, and H to O within 1.3. An initial-state shift can have the wrong sign beside a defect: in our first 450 or so defects, r²SCAN's hole added 0.4 to 1.0 eV at a hydroxyl, and took 0.3 to 1.0 eV from a metal with trapped electrons, 0.2 ± 0.1 from a hydride's metal and 0.1 ± 0.2 from an O beside a vacancy. Beside a charged defect that was alone, with no free carriers, the shifts would be roughly 0.2 eV higher for each positive charge and lower for each negative one, which can be 100% of them, and that isn't added. The few drawn atoms leave the zero of the shifts with a hole unsure by about 0.04 eV, or 8% of a shift of 0.5 eV. In five defects' cells, a cutoff of 600 eV or four k-points moved r²SCAN's shifts by at most 0.01 eV, or 2% of their mean size. Between gases, such shifts were within about 5% of those of PySCF with all electrons, though each metal had only two or three gases. No larger cell was tried, and no second code has repeated a film. Against hydroxyls' measured O 1s shifts in eight crystalline hydroxides and oxyhydroxides, r²SCAN's were 14% (0.16 eV) off on average, mostly too small, which passes our bar of 25%. LAK's and HSE06's were 12% off. In amorphous InGaZnO₄, ZnGa₂O₄ and ZnAl₂O₄, seven separations of O 1s from a metal's line, less the same in that metal's own oxide, were 92% (0.23 eV) off in r²SCAN, which misses that bar, though the sources themselves scatter by 0.1 to 0.3 eV. The shifts of metal–metal bonds in GaSe and InSe had the right sign and were 33% too small, but are too few for a test. No shift at a vacancy or a hydride was checked. Sites with no such form, which can be most of them, give no value. Two sites that lead to one form count once, and a quantity is over those that have it in all its methods. The methods share their atoms, so they can agree on a difference that is only the sample's scatter."], "members": [{"member": "In:Ga:Zn = 0:1:0, cooled at 10 K/ps", "note": "Over 39 values, with a standard error of about 0.33. In 10, the form lies over another that a wider search found at its site. In 15, the form leaves a lasting rearrangement of the film. In 2, the form relaxes to another structure in HSE06.", "r²SCAN": 1.95}, {"member": "In:Ga:Zn = 0:5:1, cooled at 10 K/ps", "note": "Over 35 values, with a standard error of about 0.32. In 16, the form leaves a lasting rearrangement of the film. In 9, the form lies over another that a wider search found at its site.", "r²SCAN": 2.14}, {"member": "In:Ga:Zn = 0:2:1, cooled at 10 K/ps", "note": "Over 34 values, with a standard error of about 0.40. In 15, the form leaves a lasting rearrangement of the film. In 3, the form lies over another that a wider search found at its site.", "r²SCAN": 1.24}, {"member": "In:Ga:Zn = 0:1:1, cooled at 10 K/ps", "note": "Over 36 values, with a standard error of about 0.31. In 19, the form leaves a lasting rearrangement of the film. In 8, the form lies over another that a wider search found at its site.", "r²SCAN": 2.22}, {"member": "In:Ga:Zn = 0:1:2, cooled at 30 K/ps", "note": "Over 31 values, with a standard error of about 0.28. In 6, the form lies over another that a wider search found at its site. In 18, the form leaves a lasting rearrangement of the film.", "r²SCAN": 0.9}, {"member": "In:Ga:Zn = 0:1:5, cooled at 30 K/ps", "note": "Over 29 values, with a standard error of about 0.20. In 12, the form leaves a lasting rearrangement of the film. In 4, the form lies over another that a wider search found at its site.", "r²SCAN": 1.07}]}, {"quantity": "the mean over a film of the change from the perfect film in the number of the cell's O with an initial-state shift of over +0.8 eV at charge 0", "methods_and_checks": ["Plane-wave PAW DFT in VASP 6.6.1, with the potentials In_d, Ga_d_GW, Zn, O and H, at 450 eV, in a periodic amorphous cell of about 72 metal atoms, made self-consistent at the one k-point (¼, ¼, ¼). Each run begins with a rough one in PBEsol, which in a charged cell gives a BRMIX warning, as it starts from neutral atoms. Every run is a single point at a structure that r²SCAN relaxed in our DFT code, in a cell that a learned potential had quenched. A defect's structure is a minimum from a search about one site. It needn't be the lowest there, nor its charge the stable one. The cell has one defect for about 100 O, and a uniform background cancels any charge. Its O are matched to the perfect film's by the least movement, which also names any vacant site, and a distance from the defect is from the nearest of that site and its H. r²SCAN and LAK are meta-GGAs, and HSE06 is a screened hybrid. A shift is a core electron's binding energy, as XPS sees it, less its element's mean in the perfect cell. An initial-state shift has no hole, and is that of the depth of r²SCAN's 1s level, for the metals too. A shift with the hole comes from the cost in total energy of taking an electron from one atom's O 1s, In 3d, Ga 2p or Zn 2p shell and out of the cell, while the valence electrons relax, without spin, and the atoms and the other core electrons are held. That cost less the 1s level's depth is set against its mean over eight O, or two atoms of that metal, drawn at random from the perfect cell, and the difference is added to the initial-state shift. A defect's cell is aligned with the perfect one on the levels of the half of the atoms that lie furthest from the defect. The atoms described are any hydroxyl's O, the nearest metal to any H on metal and, where electrons are trapped, the nearby metal or pair of metals whose spheres gain most s electrons in r²SCAN. Beside an H, those must also match the metals that hold the electrons in our DFT code. If that leaves no O or no metal, the most changed one is added, which is that within 4 Å whose 1s level the defect moves most, up or down. In, Ga and Zn count as bonded to O within 2.65, 2.35 and 2.5 Å, and to H within 2.45, 2.2 and 2.25, and H to O within 1.3. An initial-state shift can have the wrong sign beside a defect: in our first 450 or so defects, r²SCAN's hole added 0.4 to 1.0 eV at a hydroxyl, and took 0.3 to 1.0 eV from a metal with trapped electrons, 0.2 ± 0.1 from a hydride's metal and 0.1 ± 0.2 from an O beside a vacancy. Beside a charged defect that was alone, with no free carriers, the shifts would be roughly 0.2 eV higher for each positive charge and lower for each negative one, which can be 100% of them, and that isn't added. The few drawn atoms leave the zero of the shifts with a hole unsure by about 0.04 eV, or 8% of a shift of 0.5 eV. In five defects' cells, a cutoff of 600 eV or four k-points moved r²SCAN's shifts by at most 0.01 eV, or 2% of their mean size. Between gases, such shifts were within about 5% of those of PySCF with all electrons, though each metal had only two or three gases. No larger cell was tried, and no second code has repeated a film. Against hydroxyls' measured O 1s shifts in eight crystalline hydroxides and oxyhydroxides, r²SCAN's were 14% (0.16 eV) off on average, mostly too small, which passes our bar of 25%. LAK's and HSE06's were 12% off. In amorphous InGaZnO₄, ZnGa₂O₄ and ZnAl₂O₄, seven separations of O 1s from a metal's line, less the same in that metal's own oxide, were 92% (0.23 eV) off in r²SCAN, which misses that bar, though the sources themselves scatter by 0.1 to 0.3 eV. The shifts of metal–metal bonds in GaSe and InSe had the right sign and were 33% too small, but are too few for a test. No shift at a vacancy or a hydride was checked. Sites with no such form, which can be most of them, give no value. Two sites that lead to one form count once, and a quantity is over those that have it in all its methods. The methods share their atoms, so they can agree on a difference that is only the sample's scatter."], "members": [{"member": "In:Ga:Zn = 0:1:0, cooled at 10 K/ps", "note": "Over 33 values, with a standard error of about 0.17. In 6, the form leaves a lasting rearrangement of the film. In 1, the form lies over another that a wider search found at its site.", "r²SCAN": 0.27}, {"member": "In:Ga:Zn = 0:5:1, cooled at 10 K/ps", "note": "Over 32 values, with a standard error of about 0.18. In 5, the form leaves a lasting rearrangement of the film.", "r²SCAN": 0.19}, {"member": "In:Ga:Zn = 0:2:1, cooled at 10 K/ps", "note": "Over 32 values, with a standard error of about 0.24. In 8, the form leaves a lasting rearrangement of the film.", "r²SCAN": -0.03}, {"member": "In:Ga:Zn = 0:1:1, cooled at 10 K/ps", "note": "Over 32 values, with a standard error of about 0.16. In 3, the form leaves a lasting rearrangement of the film.", "r²SCAN": 0.09}, {"member": "In:Ga:Zn = 0:1:2, cooled at 30 K/ps", "note": "Over 28 values, with a standard error of about 0.17. In 7, the form leaves a lasting rearrangement of the film.", "r²SCAN": -0.36}, {"member": "In:Ga:Zn = 0:1:5, cooled at 30 K/ps", "note": "Over 28 values, with a standard error of about 0.16. In 2, the form leaves a lasting rearrangement of the film.", "r²SCAN": 0.43}]}, {"quantity": "the mean over a film of the Zn 2p shift of the most changed metal within 4 Å at charge +2, with the hole, in eV", "methods_and_checks": ["Plane-wave PAW DFT in VASP 6.6.1, with the potentials In_d, Ga_d_GW, Zn, O and H, at 450 eV, in a periodic amorphous cell of about 72 metal atoms, made self-consistent at the one k-point (¼, ¼, ¼). Each run begins with a rough one in PBEsol, which in a charged cell gives a BRMIX warning, as it starts from neutral atoms. Every run is a single point at a structure that r²SCAN relaxed in our DFT code, in a cell that a learned potential had quenched. A defect's structure is a minimum from a search about one site. It needn't be the lowest there, nor its charge the stable one. The cell has one defect for about 100 O, and a uniform background cancels any charge. Its O are matched to the perfect film's by the least movement, which also names any vacant site, and a distance from the defect is from the nearest of that site and its H. r²SCAN and LAK are meta-GGAs, and HSE06 is a screened hybrid. A shift is a core electron's binding energy, as XPS sees it, less its element's mean in the perfect cell. An initial-state shift has no hole, and is that of the depth of r²SCAN's 1s level, for the metals too. A shift with the hole comes from the cost in total energy of taking an electron from one atom's O 1s, In 3d, Ga 2p or Zn 2p shell and out of the cell, while the valence electrons relax, without spin, and the atoms and the other core electrons are held. That cost less the 1s level's depth is set against its mean over eight O, or two atoms of that metal, drawn at random from the perfect cell, and the difference is added to the initial-state shift. A defect's cell is aligned with the perfect one on the levels of the half of the atoms that lie furthest from the defect. The atoms described are any hydroxyl's O, the nearest metal to any H on metal and, where electrons are trapped, the nearby metal or pair of metals whose spheres gain most s electrons in r²SCAN. Beside an H, those must also match the metals that hold the electrons in our DFT code. If that leaves no O or no metal, the most changed one is added, which is that within 4 Å whose 1s level the defect moves most, up or down. In, Ga and Zn count as bonded to O within 2.65, 2.35 and 2.5 Å, and to H within 2.45, 2.2 and 2.25, and H to O within 1.3. An initial-state shift can have the wrong sign beside a defect: in our first 450 or so defects, r²SCAN's hole added 0.4 to 1.0 eV at a hydroxyl, and took 0.3 to 1.0 eV from a metal with trapped electrons, 0.2 ± 0.1 from a hydride's metal and 0.1 ± 0.2 from an O beside a vacancy. Beside a charged defect that was alone, with no free carriers, the shifts would be roughly 0.2 eV higher for each positive charge and lower for each negative one, which can be 100% of them, and that isn't added. The few drawn atoms leave the zero of the shifts with a hole unsure by about 0.04 eV, or 8% of a shift of 0.5 eV. In five defects' cells, a cutoff of 600 eV or four k-points moved r²SCAN's shifts by at most 0.01 eV, or 2% of their mean size. Between gases, such shifts were within about 5% of those of PySCF with all electrons, though each metal had only two or three gases. No larger cell was tried, and no second code has repeated a film. Against hydroxyls' measured O 1s shifts in eight crystalline hydroxides and oxyhydroxides, r²SCAN's were 14% (0.16 eV) off on average, mostly too small, which passes our bar of 25%. LAK's and HSE06's were 12% off. In amorphous InGaZnO₄, ZnGa₂O₄ and ZnAl₂O₄, seven separations of O 1s from a metal's line, less the same in that metal's own oxide, were 92% (0.23 eV) off in r²SCAN, which misses that bar, though the sources themselves scatter by 0.1 to 0.3 eV. The shifts of metal–metal bonds in GaSe and InSe had the right sign and were 33% too small, but are too few for a test. No shift at a vacancy or a hydride was checked. Sites with no such form, which can be most of them, give no value. Two sites that lead to one form count once, and a quantity is over those that have it in all its methods. The methods share their atoms, so they can agree on a difference that is only the sample's scatter."], "members": [{"member": "In:Ga:Zn = 0:5:1, cooled at 10 K/ps", "note": "Over 7 values, with a standard error of about 0.17. In 4, the form leaves a lasting rearrangement of the film.", "r²SCAN": 0.42, "LAK": 0.42, "HSE06": 0.44}, {"member": "In:Ga:Zn = 0:2:1, cooled at 10 K/ps", "note": "Over 12 values, with a standard error of about 0.12. In 5, the form leaves a lasting rearrangement of the film. In 1, the form lies over another that a wider search found at its site.", "r²SCAN": 0.48, "LAK": 0.47, "HSE06": 0.51}, {"member": "In:Ga:Zn = 0:1:1, cooled at 10 K/ps", "note": "Over 27 values, with a standard error of about 0.09. In 15, the form leaves a lasting rearrangement of the film. In 7, the form lies over another that a wider search found at its site.", "r²SCAN": 0.5, "LAK": 0.5, "HSE06": 0.52}, {"member": "In:Ga:Zn = 0:1:2, cooled at 30 K/ps", "note": "Over 25 values, with a standard error of about 0.09. In 3, the form lies over another that a wider search found at its site. In 15, the form leaves a lasting rearrangement of the film.", "r²SCAN": 0.51, "LAK": 0.51, "HSE06": 0.54}, {"member": "In:Ga:Zn = 0:1:5, cooled at 30 K/ps", "note": "Over 25 values, with a standard error of about 0.08. In 11, the form leaves a lasting rearrangement of the film. In 4, the form lies over another that a wider search found at its site.", "r²SCAN": 0.9, "LAK": 0.91, "HSE06": 0.96}], "agreement": {"margin": 0.24, "all methods": {"on_each_member's_sign": {"agree": 5, "disagree": 0}, "on_each_pair's_order": {"agree": 4, "disagree": 0, "too_close_to_tell": 6}}, "LAK against r²SCAN": {"on_each_member's_sign": {"agree": 5, "disagree": 0}, "on_each_pair's_order": {"agree": 4, "disagree": 0, "too_close_to_tell": 6}, "mean_difference": 0.0, "mean_absolute_difference_as_percent_of_the_mean_size": 0.7, "mean_absolute_difference_in_changes_between_members_as_percent_of_their_mean_size": null}, "HSE06 against r²SCAN": {"on_each_member's_sign": {"agree": 5, "disagree": 0}, "on_each_pair's_order": {"agree": 4, "disagree": 0, "too_close_to_tell": 6}, "mean_difference": 0.032, "mean_absolute_difference_as_percent_of_the_mean_size": 5.7, "mean_absolute_difference_in_changes_between_members_as_percent_of_their_mean_size": null}}}, {"quantity": "the mean over a film of the Zn 2p shift of a metal with a share of the trapped electrons at charge 0, with the hole, in eV", "methods_and_checks": ["Plane-wave PAW DFT in VASP 6.6.1, with the potentials In_d, Ga_d_GW, Zn, O and H, at 450 eV, in a periodic amorphous cell of about 72 metal atoms, made self-consistent at the one k-point (¼, ¼, ¼). Each run begins with a rough one in PBEsol, which in a charged cell gives a BRMIX warning, as it starts from neutral atoms. Every run is a single point at a structure that r²SCAN relaxed in our DFT code, in a cell that a learned potential had quenched. A defect's structure is a minimum from a search about one site. It needn't be the lowest there, nor its charge the stable one. The cell has one defect for about 100 O, and a uniform background cancels any charge. Its O are matched to the perfect film's by the least movement, which also names any vacant site, and a distance from the defect is from the nearest of that site and its H. r²SCAN and LAK are meta-GGAs, and HSE06 is a screened hybrid. A shift is a core electron's binding energy, as XPS sees it, less its element's mean in the perfect cell. An initial-state shift has no hole, and is that of the depth of r²SCAN's 1s level, for the metals too. A shift with the hole comes from the cost in total energy of taking an electron from one atom's O 1s, In 3d, Ga 2p or Zn 2p shell and out of the cell, while the valence electrons relax, without spin, and the atoms and the other core electrons are held. That cost less the 1s level's depth is set against its mean over eight O, or two atoms of that metal, drawn at random from the perfect cell, and the difference is added to the initial-state shift. A defect's cell is aligned with the perfect one on the levels of the half of the atoms that lie furthest from the defect. The atoms described are any hydroxyl's O, the nearest metal to any H on metal and, where electrons are trapped, the nearby metal or pair of metals whose spheres gain most s electrons in r²SCAN. Beside an H, those must also match the metals that hold the electrons in our DFT code. If that leaves no O or no metal, the most changed one is added, which is that within 4 Å whose 1s level the defect moves most, up or down. In, Ga and Zn count as bonded to O within 2.65, 2.35 and 2.5 Å, and to H within 2.45, 2.2 and 2.25, and H to O within 1.3. An initial-state shift can have the wrong sign beside a defect: in our first 450 or so defects, r²SCAN's hole added 0.4 to 1.0 eV at a hydroxyl, and took 0.3 to 1.0 eV from a metal with trapped electrons, 0.2 ± 0.1 from a hydride's metal and 0.1 ± 0.2 from an O beside a vacancy. Beside a charged defect that was alone, with no free carriers, the shifts would be roughly 0.2 eV higher for each positive charge and lower for each negative one, which can be 100% of them, and that isn't added. The few drawn atoms leave the zero of the shifts with a hole unsure by about 0.04 eV, or 8% of a shift of 0.5 eV. In five defects' cells, a cutoff of 600 eV or four k-points moved r²SCAN's shifts by at most 0.01 eV, or 2% of their mean size. Between gases, such shifts were within about 5% of those of PySCF with all electrons, though each metal had only two or three gases. No larger cell was tried, and no second code has repeated a film. Against hydroxyls' measured O 1s shifts in eight crystalline hydroxides and oxyhydroxides, r²SCAN's were 14% (0.16 eV) off on average, mostly too small, which passes our bar of 25%. LAK's and HSE06's were 12% off. In amorphous InGaZnO₄, ZnGa₂O₄ and ZnAl₂O₄, seven separations of O 1s from a metal's line, less the same in that metal's own oxide, were 92% (0.23 eV) off in r²SCAN, which misses that bar, though the sources themselves scatter by 0.1 to 0.3 eV. The shifts of metal–metal bonds in GaSe and InSe had the right sign and were 33% too small, but are too few for a test. No shift at a vacancy or a hydride was checked. Sites with no such form, which can be most of them, give no value. Two sites that lead to one form count once, and a quantity is over those that have it in all its methods. The methods share their atoms, so they can agree on a difference that is only the sample's scatter."], "members": [{"member": "In:Ga:Zn = 0:2:1, cooled at 10 K/ps", "note": "Over 9 values, with a standard error of about 0.09. In 2, the form leaves a lasting rearrangement of the film.", "r²SCAN": 0.32, "LAK": 0.31, "HSE06": 0.28}, {"member": "In:Ga:Zn = 0:1:1, cooled at 10 K/ps", "note": "Over 21 values, with a standard error of about 0.06. In 1, the form leaves a lasting rearrangement of the film.", "r²SCAN": 0.16, "LAK": 0.13, "HSE06": 0.1}, {"member": "In:Ga:Zn = 0:1:2, cooled at 30 K/ps", "note": "Over 24 values, with a standard error of about 0.05. In 6, the form leaves a lasting rearrangement of the film.", "r²SCAN": 0.02, "LAK": 0.0, "HSE06": -0.04}, {"member": "In:Ga:Zn = 0:1:5, cooled at 30 K/ps", "note": "Over 33 values, with a standard error of about 0.07. In 4, the form leaves a lasting rearrangement of the film.", "r²SCAN": 0.09, "LAK": 0.06, "HSE06": 0.02}], "agreement": {"margin": 0.13, "all methods": {"on_each_member's_sign": {"agree": 1, "disagree": 0, "too_close_to_tell": 3}, "on_each_pair's_order": {"agree": 3, "disagree": 0, "too_close_to_tell": 3}}, "LAK against r²SCAN": {"on_each_member's_sign": {"agree": 1, "disagree": 0, "too_close_to_tell": 3}, "on_each_pair's_order": {"agree": 3, "disagree": 0, "too_close_to_tell": 3}, "mean_difference": -0.0225, "mean_absolute_difference_as_percent_of_the_mean_size": 15.3, "mean_absolute_difference_in_changes_between_members_as_percent_of_their_mean_size": 7.2}, "HSE06 against r²SCAN": {"on_each_member's_sign": {"agree": 1, "disagree": 0, "too_close_to_tell": 3}, "on_each_pair's_order": {"agree": 4, "disagree": 0, "too_close_to_tell": 2}, "mean_difference": -0.0575, "mean_absolute_difference_as_percent_of_the_mean_size": 39.0, "mean_absolute_difference_in_changes_between_members_as_percent_of_their_mean_size": 9.3}}}]}